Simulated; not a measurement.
{"formula": "ScNi3Si2", "space_group": "C2/m", "property": "electric field gradients and quadrupole couplings", "method": {"name": "r²SCAN", "program": "our DFT code", "known_error": "In our tests on 74 crystals, none a known magnet or with a U, 83 quadrupole couplings lay typically 10% from the measured ones, but small ones can be far off, and in four salts with nearly degenerate d orbitals Fe's Mössbauer splittings were mostly 1.6 to 3 times too large."}, "notes": ["The gradients are for atoms at rest. Vzz is the tensor's principal value of largest size. A coupling is the size of eQVzz/h, for the isotope's tabulated quadrupole moment Q (Stone, IAEA, INDC(NDS)-0833, 2021). A site's number counts its element's sites in the structure's order.", "The gradients are those of the magnetic state, whose order, uneven filling of the orbitals or slight distortion can give a site a gradient or an asymmetry that the structure's symmetry forbids. Where it makes a site's atoms differ, the largest is given. An NQR line leaves out the hyperfine field of that order, which would split it."], "caution": "Some of these results are doubtful; see the notes after them.", "values": {"sites": {"Sc1": {"Vzz_1e21_V_per_m2": -3.38, "asymmetry": 0.95, "Vzz_axis": "at 44° to its shortest bond (to Ni)", "isotope": "45Sc", "quadrupole_coupling_size_MHz": 18.0, "highest_NQR_line_MHz": 3.49}, "Sc2": {"Vzz_1e21_V_per_m2": 1.18, "asymmetry": 0.08, "Vzz_axis": "at 44° to its shortest bond (to Si)", "isotope": "45Sc", "quadrupole_coupling_size_MHz": 6.25, "highest_NQR_line_MHz": 1.34}, "Ni1": {"Vzz_1e21_V_per_m2": 1.69, "asymmetry": 0.03, "isotope": "61Ni", "quadrupole_coupling_size_MHz": 6.6, "highest_NQR_line_MHz": 3.3}, "Ni2": {"Vzz_1e21_V_per_m2": -2.7, "asymmetry": 0.38, "isotope": "61Ni", "quadrupole_coupling_size_MHz": 10.6, "highest_NQR_line_MHz": 5.4}, "Ni3": {"Vzz_1e21_V_per_m2": -2.01, "asymmetry": 0.53, "isotope": "61Ni", "quadrupole_coupling_size_MHz": 7.87, "highest_NQR_line_MHz": 4.12}, "Ni4": {"Vzz_1e21_V_per_m2": -2.22, "asymmetry": 0.29, "isotope": "61Ni", "quadrupole_coupling_size_MHz": 8.68, "highest_NQR_line_MHz": 4.4}, "Ni5": {"Vzz_1e21_V_per_m2": -1.71, "asymmetry": 0.54, "isotope": "61Ni", "quadrupole_coupling_size_MHz": 6.7, "highest_NQR_line_MHz": 3.51}, "Si1": {"Vzz_1e21_V_per_m2": 1.89, "asymmetry": 0.49}, "Si2": {"Vzz_1e21_V_per_m2": -0.67, "asymmetry": 0.69}, "Si3": {"Vzz_1e21_V_per_m2": 1.49, "asymmetry": 0.51}}}, "structure": {"cell": {"a": 14.938, "b": 3.65, "c": 9.024, "beta": 108.02}, "sites": [["Sc", "2a", 0, 0, 0], ["Sc", "4i", 0.1556, 0, 0.6962], ["Ni", "2d", 0, 0.5, 0.5], ["Ni", "4i", 0.0437, 0, 0.3369], ["Ni", "4i", 0.2159, 0, 0.3924], ["Ni", "4i", 0.3202, 0, 0.0308], ["Ni", "4i", 0.38, 0, 0.8015], ["Si", "4i", 0.199, 0, 0.133], ["Si", "4i", 0.3616, 0, 0.5461], ["Si", "4i", 0.463, 0, 0.2203]], "relaxed_in": "r²SCAN", "starting_structure": "a calculated one from the Alexandria database"}, "ground_state": {"method": "r²SCAN", "program": "our DFT code", "energy_above_hull_meV_per_atom": 7, "magnetic_order": "ferromagnetic", "kind_of_order_is_decided_in_this_method": false}, "notes_on_the_results": {"notes": ["The gradient at Ni1, Ni2, Ni3, Ni4 and Ni5 is less sure than the known error says. In our repeats of gradients over 0.3 × 10²¹ V/m² that passed our other checks, our DFT code's and VASP's sizes differed by over a quarter at 17 of 48 sites of Ni and 12 of 44 of Ir, against 4% of all others.", "At Ni1, Ni2, Ni3, Ni4, Ni5, Si1, Si2 and Si3, a coarser mesh of k-points may change the gradient by up to a quarter, or by 0.04 × 10²¹ V/m² where it is small.", "Where the asymmetry is near 1, Vzz's sign and axis say little.", "The remaining notes are on the crystal's structure and ground state.", "The magnetic order is undecided, since the lowest states are too close to rank with confidence. DFT often gives a metal weak moments that the real one lacks, so this one's may not be real."]}, "run_times": {"this_property": ["Our DFT code, r²SCAN single point with electric field gradients, 2 runs (18 atoms, spin-polarised): 95 s (432 k-points) and 3.0 min (875 k-points) on 16 vCPUs (AMD EPYC)."]}}